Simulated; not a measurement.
{"material": "amorphous SiO₂/largely crystalline HfO₂ with an oxide layer of 50% Ga and 50% Yb", "family": "dipole layers between amorphous silica and largely crystalline hafnia", "design": {"dopant": "Ga", "codopant": "Yb", "share": 50}, "added_cations_1e14_per_cm2": {"Ga": 3.63, "Yb": 3.63}, "method": "Learned potentials made this structure. NEP89 quenched the two films, and PET-MAD relaxed them, and then, with every mass set to 25 u, melted the middle of the stack at 5000 K, held it at 3200 K for 4.5 ps, cooled it to 1400 K in 9 ps and then to 100 K, and relaxed it. r²SCAN in VASP at 420 eV (PAW, Γ point, dipole correction) then relaxed it for up to 12 steps, towards 0.12 eV/Å. Atoms tagged 0 stayed where the potentials put them, and those tagged 2 moved as one body. A threshold shift is the vacuum step of a blank, which is the same stack with a layer of HfO₂, less this stack's. The learned potential is poor for open 4f shells, so it melted Lu in place of Yb, and only the DFT relaxation tells the two apart. There Yb is trivalent, with its 4f electrons held in the core, so their levels are left out of the gap. Our DFT code has no PAW file of Eu, Gd or Yb with 4f in the core, so VASP calculated these cells. The undoped ones are our DFT code's.", "check_against_measurements": "This method missed its check: for six elements, differences between mean shifts were 0.32 V off, where 0.25 was allowed and predicting no change gives 0.44. That supports a large change's direction, and not its size. The other quantities are unchecked. No measured shift was compared for Ga. No measured shift was compared for Yb.", "limits": "There is no silicon channel, gate metal or fixed charge, and the layer was put at the interface by hand. The potentials have no explicit long-range electrostatics. PET-MAD's energies favour large dipoles more than r²SCAN's do, so it probably exaggerates differences between layers. The slab's free faces can set its gap. The melt's height is fixed by an assumed volume for each oxide, which the added thickness mostly repeats.", "note": "This is one small glass. Its step scatters from glass to glass by 0.6 to 1.2 V, depending on the layer, so only the mean of many is a prediction. A state's shares are of its weight inside VASP's PAW spheres, and another division would give other shares.", "zero_of_the_shifts": "The blank only adds HfO₂ to HfO₂, which should shift nothing, yet its vacuum step lies 0.26 ± 0.05 V from that of the stack with no layer, for an unknown cause. So the zero of these shifts is unsure by about that much, and those from the blank were mostly more negative than the measured ones.", "threshold_shift_of_all_cells_V": {"mean": 0.029, "standard_error": 0.077, "cells": 128, "mean_from_the_stack_with_no_layer": 0.294}, "r2SCAN": {"vacuum_step_hafnia_less_silica_eV": -0.202, "slab_gap_eV": 3.948, "highest_filled_state_shares": {"O": 0.95, "Si": 0.0, "Hf": 0.05, "Ga": 0.0, "Yb": 0.0}, "lowest_empty_state_shares": {"O": 0.38, "Si": 0.11, "Hf": 0.29, "Ga": 0.14, "Yb": 0.07}, "threshold_shift_V": -1.406, "largest_force_left_eV_per_angstrom": 0.068, "dopants": {"Ga": {"effective_coordination_number": 4.2, "oxygen_bond_angstrom": 1.875, "share_of_its_oxygens_on_Si": 0.33, "share_of_its_oxygens_on_Hf": 0.73}, "Yb": {"effective_coordination_number": 5.6, "oxygen_bond_angstrom": 2.227, "share_of_its_oxygens_on_Si": 0.47, "share_of_its_oxygens_on_Hf": 0.58}}, "Si_O_Si_bridges": 41, "oxygens_on_one_Si": 13, "O_O_bonds": 0}, "structure_from_the_learned_potentials": {"cell_angstrom": [10.5, 10.5, 29.0], "elements": "O O O Si O Si O Si O O O Si Si O Si O Si O O Si O O O Si Si O O O Si Si O Si O Si O Si O Si O Si O O Si O Si O O O O Si O O O O O O O O O O Si O Si O Si O O O O O Si O Hf Hf O Hf O O O O O O Hf O Hf Hf O Hf O Hf O O O O O Hf Hf Hf O O Hf O Hf O O O O Hf Hf O O O Hf O O O Hf O O Hf O O O Hf O O O O O O Hf O Hf O O O Hf O O Hf O O Hf O O Ga Yb O Ga O Yb O O O O O Yb Ga O O O Ga O Yb", "tags": "11101001101000111110100100000011100101010110010010110101001111001000111022211212212212111122111211121212112121212212112221222121211121221212122111111111111111111111", "positions_angstrom": [[2.471, 5.814, 10.101], [1.627, 4.796, 12.514], [4.627, 0.314, 10.027], [3.048, 6.274, 8.644], [6.116, 6.185, 10.326], [3.704, 4.766, 6.179], [3.866, 1.414, 7.689], [4.974, 0.408, 11.622], [2.034, 9.036, 13.966], [5.513, 8.206, 5.564], [6.508, 4.091, 12.036], [8.765, 9.824, 6.497], [5.03, 0.634, 8.506], [2.208, 0.648, 5.74], [3.697, 8.953, 13.651], [8.381, 7.124, 14.985], [5.763, 7.411, 9.239], [10.192, 7.696, 13.301], [8.464, 1.285, 9.957], [8.962, 6.721, 6.688], [4.075, 4.486, 11.612], [8.94, 5.704, 7.968], [10.147, 10.12, 5.652], [1.037, 5.014, 14.006], [7.987, 1.631, 8.483], [7.657, 6.452, 5.717], [0.04, 3.918, 9.125], [5.44, 9.821, 7.614], [5.764, 9.775, 6.008], [8.961, 4.293, 8.764], [6.533, 0.133, 12.087], [9.026, 6.526, 13.585], [0.792, 1.365, 9.239], [3.611, 1.467, 6.089], [2.461, 5.691, 5.576], [5.032, 3.513, 12.454], [8.666, 0.412, 7.686], [10.023, 1.539, 12.706], [1.766, 6.825, 7.823], [0.29, 10.391, 8.993], [6.324, 6.992, 7.761], [8.032, 6.267, 12.307], [2.557, 4.622, 11.185], [6.371, 1.542, 8.556], [6.106, 6.777, 6.156], [9.178, 0.155, 12.456], [8.414, 3.063, 7.834], [5.112, 5.533, 5.753], [4.036, 9.715, 12.248], [1.471, 6.856, 6.214], [6.565, 8.665, 9.835], [10.072, 9.419, 9.946], [4.819, 0.511, 5.412], [1.231, 3.899, 15.172], [8.879, 8.308, 7.093], [4.741, 1.954, 12.051], [3.632, 4.993, 7.799], [3.628, 3.132, 5.766], [4.143, 7.508, 14.092], [10.346, 2.459, 11.432], [0.947, 7.884, 14.341], [9.913, 5.185, 13.873], [1.202, 9.896, 6.159], [1.726, 8.403, 5.679], [7.184, 5.316, 11.203], [1.096, 9.805, 7.763], [4.09, 7.516, 8.842], [7.354, 10.024, 5.68], [8.193, 4.569, 10.158], [2.134, 3.23, 10.465], [0.656, 2.76, 10.08], [10.402, 6.494, 5.946], [4.093, 9.529, 23.154], [9.35, 9.524, 23.166], [5.24, 0.776, 23.588], [0.958, 7.444, 17.989], [1.284, 3.2, 18.642], [0.314, 2.524, 21.769], [4.297, 10.043, 14.739], [5.565, 6.028, 21.769], [5.236, 4.278, 23.583], [4.651, 6.777, 18.577], [4.089, 6.025, 23.153], [8.096, 2.524, 21.583], [8.856, 9.378, 19.51], [1.431, 0.776, 22.051], [7.119, 7.884, 19.881], [2.796, 9.547, 19.46], [9.478, 0.516, 15.877], [5.875, 8.373, 18.291], [0.316, 9.525, 21.771], [8.091, 6.027, 21.582], [1.369, 0.491, 20.0], [2.102, 5.893, 17.339], [4.148, 3.337, 18.836], [1.426, 7.774, 22.047], [5.814, 3.227, 15.611], [4.989, 1.421, 18.456], [9.215, 0.976, 19.325], [2.8, 0.78, 23.526], [10.269, 2.266, 15.358], [10.493, 7.77, 23.581], [5.355, 4.916, 18.58], [5.235, 7.776, 23.584], [6.463, 1.483, 14.781], [4.739, 9.629, 19.375], [8.054, 0.776, 23.544], [9.025, 9.183, 16.075], [4.09, 2.525, 23.156], [10.475, 9.553, 18.05], [2.839, 6.022, 21.564], [7.158, 4.621, 15.354], [1.427, 4.274, 22.049], [2.844, 9.536, 21.566], [1.341, 1.55, 16.476], [5.571, 9.528, 21.774], [7.924, 2.591, 19.285], [9.263, 4.195, 19.634], [2.796, 4.277, 23.522], [9.348, 2.521, 23.166], [0.311, 6.023, 21.766], [1.772, 7.843, 19.774], [8.05, 7.776, 23.539], [6.681, 4.276, 22.065], [10.493, 4.272, 23.583], [8.882, 2.253, 13.712], [2.843, 2.523, 21.565], [6.772, 4.352, 19.945], [2.797, 7.778, 23.516], [9.532, 2.791, 17.312], [0.528, 1.24, 18.379], [9.949, 5.981, 17.841], [9.345, 6.022, 23.165], [6.525, 2.784, 17.741], [8.05, 4.275, 23.539], [8.1, 9.533, 21.583], [8.446, 6.074, 19.474], [10.497, 0.773, 23.586], [1.692, 6.435, 14.53], [6.685, 0.777, 22.068], [7.892, 9.023, 17.732], [5.57, 2.526, 21.775], [6.68, 7.777, 22.066], [4.648, 4.816, 16.612], [5.829, 7.649, 16.32], [7.075, 6.274, 16.024], [2.928, 0.167, 16.256], [3.009, 0.743, 18.284], [10.374, 4.245, 18.133], [7.17, 5.952, 17.898], [2.741, 3.609, 17.083], [0.324, 8.207, 15.823], [2.694, 8.672, 17.322], [9.73, 7.636, 19.65], [4.74, 3.674, 14.014], [0.749, 1.456, 13.733], [3.767, 6.842, 16.197], [5.98, 10.286, 15.452], [5.536, 10.294, 17.193], [7.532, 9.652, 14.698], [6.562, 1.132, 19.817], [7.658, 0.718, 13.552], [4.21, 2.041, 16.455], [8.093, 9.849, 10.696]]}, "structure_after_r2SCAN": {"cell_angstrom": [10.5, 10.5, 29.0], "elements": "O O O Si O Si O Si O O O Si Si O Si O Si O O Si O O O Si Si O O O Si Si O Si O Si O Si O Si O Si O O Si O Si O O O O Si O O O O O O O O O O Si O Si O Si O O O O O Si O Hf Hf O Hf O O O O O O Hf O Hf Hf O Hf O Hf O O O O O Hf Hf Hf O O Hf O Hf O O O O Hf Hf O O O Hf O O O Hf O O Hf O O O Hf O O O O O O Hf O Hf O O O Hf O O Hf O O Hf O O Ga Yb O Ga O Yb O O O O O Yb Ga O O O Ga O Yb", "tags": "11101001101000111110100100000011100101010110010010110101001111001000111022211212212212111122111211121212112121212212112221222121211121221212122111111111111111111111", "positions_angstrom": [[2.398, 5.853, 10.071], [1.538, 4.891, 12.463], [4.572, 0.317, 9.99], [3.048, 6.274, 8.644], [6.053, 6.143, 10.255], [3.704, 4.766, 6.179], [3.866, 1.414, 7.689], [4.895, 0.467, 11.573], [1.826, 9.163, 13.74], [5.513, 8.206, 5.564], [6.432, 4.075, 11.985], [8.765, 9.824, 6.497], [5.03, 0.634, 8.506], [2.208, 0.648, 5.74], [3.494, 9.068, 13.546], [8.203, 7.258, 14.858], [5.747, 7.409, 9.231], [10.002, 7.781, 13.134], [8.458, 1.271, 9.955], [8.962, 6.721, 6.688], [4.024, 4.573, 11.53], [8.94, 5.704, 7.968], [10.147, 10.12, 5.652], [0.897, 5.162, 13.922], [7.987, 1.631, 8.483], [7.657, 6.452, 5.717], [0.04, 3.918, 9.125], [5.44, 9.821, 7.614], [5.764, 9.775, 6.008], [8.961, 4.293, 8.764], [6.456, 0.206, 12.015], [8.858, 6.617, 13.496], [0.808, 1.358, 9.232], [3.611, 1.467, 6.089], [2.461, 5.691, 5.576], [4.931, 3.563, 12.38], [8.666, 0.412, 7.686], [9.945, 1.576, 12.67], [1.766, 6.825, 7.823], [0.314, 10.379, 9.015], [6.324, 6.992, 7.761], [7.892, 6.313, 12.218], [2.491, 4.676, 11.162], [6.371, 1.542, 8.556], [6.106, 6.777, 6.156], [9.104, 0.188, 12.467], [8.414, 3.063, 7.834], [5.112, 5.533, 5.753], [3.924, 9.792, 12.159], [1.471, 6.856, 6.214], [6.549, 8.654, 9.848], [10.064, 9.417, 9.953], [4.819, 0.511, 5.412], [1.092, 4.061, 15.092], [8.879, 8.308, 7.093], [4.634, 2.01, 11.973], [3.632, 4.993, 7.799], [3.628, 3.132, 5.766], [3.915, 7.627, 14.014], [10.318, 2.453, 11.388], [0.73, 8.049, 14.183], [9.767, 5.284, 13.784], [1.202, 9.896, 6.159], [1.726, 8.403, 5.679], [7.112, 5.296, 11.152], [1.096, 9.805, 7.763], [4.09, 7.516, 8.842], [7.354, 10.024, 5.68], [8.164, 4.559, 10.142], [2.118, 3.251, 10.475], [0.658, 2.757, 10.066], [10.402, 6.494, 5.946], [3.802, 9.774, 22.965], [9.059, 9.769, 22.977], [4.949, 1.021, 23.399], [0.705, 7.674, 17.853], [0.999, 3.434, 18.51], [0.023, 2.769, 21.581], [4.061, 10.181, 14.629], [5.275, 6.273, 21.58], [4.945, 4.524, 23.394], [4.404, 6.987, 18.364], [3.798, 6.27, 22.965], [7.805, 2.769, 21.394], [8.585, 9.622, 19.366], [1.14, 1.021, 21.863], [6.846, 8.111, 19.715], [2.542, 9.768, 19.297], [9.227, 0.762, 15.766], [5.63, 8.596, 18.132], [0.026, 9.77, 21.582], [7.8, 6.272, 21.394], [1.095, 0.703, 19.82], [1.83, 6.108, 17.217], [3.912, 3.554, 18.687], [1.135, 8.02, 21.859], [5.601, 3.383, 15.515], [4.738, 1.641, 18.303], [8.941, 1.226, 19.147], [2.509, 1.026, 23.338], [10.063, 2.488, 15.255], [10.202, 8.015, 23.392], [5.109, 5.127, 18.405], [4.945, 8.021, 23.396], [6.286, 1.644, 14.685], [4.474, 9.802, 19.22], [7.763, 1.021, 23.356], [8.84, 9.429, 16.005], [3.8, 2.77, 22.967], [10.189, 9.768, 17.869], [2.548, 6.267, 21.376], [6.894, 4.809, 15.221], [1.136, 4.519, 21.86], [2.554, 9.782, 21.378], [1.093, 1.758, 16.391], [5.28, 9.774, 21.586], [7.647, 2.829, 19.167], [8.977, 4.433, 19.445], [2.506, 4.522, 23.334], [9.057, 2.766, 22.977], [0.02, 6.268, 21.577], [1.491, 8.083, 19.62], [7.76, 8.021, 23.351], [6.39, 4.521, 21.876], [10.202, 4.518, 23.395], [8.764, 2.376, 13.566], [2.553, 2.768, 21.376], [6.5, 4.585, 19.779], [2.506, 8.023, 23.328], [9.292, 3.058, 17.102], [0.254, 1.49, 18.254], [9.68, 6.253, 17.694], [9.054, 6.267, 22.976], [6.271, 3.019, 17.601], [7.759, 4.52, 23.35], [7.809, 9.778, 21.395], [8.179, 6.323, 19.318], [10.206, 1.018, 23.398], [1.481, 6.61, 14.437], [6.395, 1.022, 21.88], [7.627, 9.28, 17.599], [5.279, 2.771, 21.587], [6.39, 8.022, 21.877], [4.385, 5.005, 16.462], [5.599, 7.891, 16.159], [6.833, 6.484, 15.87], [2.695, 0.403, 16.113], [2.792, 0.966, 18.147], [10.11, 4.506, 17.956], [6.91, 6.174, 17.746], [2.495, 3.802, 16.983], [0.11, 8.451, 15.64], [2.424, 8.896, 17.181], [9.446, 7.887, 19.5], [4.541, 3.748, 13.909], [0.635, 1.55, 13.742], [3.517, 7.032, 16.116], [5.764, 10.416, 15.326], [5.281, 10.519, 17.06], [7.349, 9.796, 14.618], [6.29, 1.359, 19.66], [7.528, 0.863, 13.494], [3.969, 2.252, 16.319], [8.078, 9.844, 10.719]]}, "run_times": ["melt and quench of 2 cells with the learned potential PET-MAD, 64 runs (164 atoms): 2,583 to 5,877 s each on 4 vCPUs (AMD EPYC, Intel Xeon).", "r²SCAN relaxation in VASP, 128 runs (164 atoms): 961 to 6,635 s each on 16 vCPUs (AMD EPYC, Intel Xeon).", "HSE06 single point in VASP, 4 runs (164 atoms): 1,147 to 1,885 s each on 16 vCPUs (AMD EPYC, Intel Xeon)."]}